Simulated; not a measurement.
{"formula": "Co4Ni", "space_group": "I4/m", "property": "surface energy and work function", "of": {"face": "(1 1 0)", "termination": "half a plane of Ni, with Co at 0.78 Å beneath it as cut"}, "method": {"name": "r²SCAN on a slab", "program": "dft", "known_error": "In our r²SCAN tests on four faces of Fe and Ni, work functions were 0.25 to 1.0 eV too low, and Fe's mean surface energy matched measurement; other magnets' are untested."}, "notes": ["The slab was started in the crystal's magnetic order, and no other was tried at the face.", "The surface stress is rough: in our test on one face of a metal, it went from 0.8 to 1.9 N/m with the mesh and the thickness.", "The moments are sizes, for each element's outermost atoms, however deep those lie. Each is within a sphere whose radius is about 0.4 of its atom's shortest bond, so a change in that bond at the face changes the value by that alone.", "The cut leaves half of one plane on each side, and a face that ends in a whole plane can have very different values.", "The slab is bare and stoichiometric. A learned potential (PET-OMat) chose its cut and starting positions, from which r²SCAN relaxed it. A reconstruction may have been missed, and no other thickness was tried.", "The remaining notes are on the crystal's structure and ground state.", "r²SCAN puts the magnetic metals Cr, Fe and Co too low in energy beside many of their compounds, so one that has been made can seem unstable, most of all where that element is among its competing phases.", "r²SCAN can give a metal moments that are too large, or that the real one lacks, and can choose the wrong order."], "values": {"surface_energy_J_per_m2": 2.76, "work_function_eV": 4.42, "tensile_surface_stress_averaged_over_directions_N_per_m": 1.5, "outer_atoms_move_out_from_slab_middle_A": {"Ni": -0.14}, "moment_within_spheres_of_topmost_atoms_μB": {"Ni": 0.86, "Co": 2.07}, "their_moment_within_spheres_in_the_crystal_μB": {"Ni": 0.73, "Co": 1.97}}, "structure": {"cell": {"a": 5.51, "c": 3.525}, "sites": [["Co", "8h", 0.2011, 0.4001, 0], ["Ni", "2a", 0, 0, 0]], "relaxed_in": "r²SCAN", "starting_structure": "a calculated one from the Alexandria database", "slab": {"atoms": 30, "thickness_A": 11.7, "surface_cell": {"a": 3.52, "b": 7.79, "gamma": 90.0}}}, "ground_state": {"method": "r²SCAN", "program": "dft", "energy_above_hull_meV_per_atom": 27, "magnetic_order": "ferromagnetic"}, "notes_on_the_results": {"notes": ["The cut breaks 43.7 Co–Ni (2.47 Å) and 29.1 Co–Co (2.46 to 2.48 Å) bonds per nm², for the two new faces together.", "Another cut of this face gives 2.79 J/m², as the mean of its two sides."]}, "run_times": {"this_property": ["The learned potential PET-OMat, first guess at the structure, which DFT may not use (5 atoms): 14 s on 4 vCPUs (AMD EPYC).", "The learned potential PET-OMat, screening and relaxations of candidate slabs, 3 runs (at most 96 atoms): from 24 s (1 face) to 82 s (15 faces) on 16 vCPUs (AMD EPYC), summing to 2.3 min.", "r²SCAN relaxation in a fixed cell, 5 runs (spin-polarised, cell with vacuum): from 54 s (15 atoms, 121 k-points, 5 steps) to 3.1 min (40 atoms, 45 k-points, 4 steps) on 16 vCPUs (AMD EPYC), summing to 8.5 min.", "r²SCAN single point, 10 runs (spin-polarised): from 54 s (5 atoms, 3,861 k-points) to 4.0 min (40 atoms, 91 k-points, cell with vacuum) on 16 vCPUs (AMD EPYC), summing to 17 min.", "Together these used 7.4 vCPU-hours.", "These runs were for 5 cuts of its faces together."]}}